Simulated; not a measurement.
{"material": "amorphous SiO₂/largely crystalline HfO₂ with an oxide layer of Tl, at 3.6×10¹⁴ cations/cm²", "family": "thinner and thicker dipole layers between amorphous silica and largely crystalline hafnia", "design": {"dopant": "Tl", "codopant": null, "share": 50, "cations": 4}, "added_cations_1e14_per_cm2": {"Tl": 3.63}, "method": "Learned potentials made this structure. NEP89 quenched the two films, and PET-MAD relaxed them, and then, with every mass set to 25 u, melted the middle of the stack at 5000 K, held it at 3200 K for 4.5 ps, cooled it to 1400 K in 9 ps and then to 100 K, and relaxed it. r²SCAN at 500 eV (PAW, Γ point, dipole correction) then relaxed it for up to 12 steps, towards 0.12 eV/Å. Atoms tagged 0 stayed where the potentials put them, and those tagged 2 moved as one body. The undoped stacks' and crystalline oxides' values were calculated beforehand in the DFT code, with the same PAW files. A threshold shift is the vacuum step of a blank, which is the same stack with a layer of HfO₂, less this stack's. The blank's layer has as many cations as this one. What HSE06 adds to the blank is taken from a blank with eight. No cell was tested for whether bonds still join the silica to the hafnia.", "check_against_measurements": "At this dose the method failed its check. With La, Al and Y, mean shifts from the blank were 0.165 V off, where predicting no shift gives 0.166, though the three came out in the measured order. From the stack with no layer, which wasn't the check's zero, they were 0.05 V off. The measured values were interpolated or scaled from other doses, and the other elements and quantities are unchecked at this one. No measured shift was compared for Tl.", "limits": "There is no silicon channel, gate metal or fixed charge, and the layer was put at the interface by hand. The potentials have no explicit long-range electrostatics. PET-MAD's energies favour large dipoles more than r²SCAN's do, so it probably exaggerates differences between layers. The slab's free faces can set its gap. The melt's height is fixed by an assumed volume for each oxide, which the added thickness mostly repeats.", "note": "This is one small glass. Its step scatters from glass to glass by 0.6 to 1.2 V, depending on the layer, so only the mean of many is a prediction. A state's shares are as the DFT code divides it among the atoms, and another division would give other shares.", "zero_of_the_shifts": "The blank only adds HfO₂ to HfO₂, which should shift nothing, yet its vacuum step lies 0.21 ± 0.05 V from that of the stack with no layer, for an unknown cause. So the zero of these shifts is unsure by about that much, and those from the blank were mostly more negative than the measured ones.", "threshold_shift_of_all_cells_V": {"mean": -0.675, "standard_error": 0.078, "cells": 127, "mean_from_the_stack_with_no_layer": -0.463}, "r2SCAN": {"vacuum_step_hafnia_less_silica_eV": -2.085, "slab_gap_eV": 3.216, "highest_filled_state_shares": {"O": 0.72, "Si": 0.03, "Hf": 0.01, "Tl": 0.25}, "lowest_empty_state_shares": {"O": 0.3, "Si": 0.0, "Hf": 0.41, "Tl": 0.29}, "threshold_shift_V": 0.575, "largest_force_left_eV_per_angstrom": 0.085, "dopants": {"Tl": {"effective_coordination_number": 3.6, "oxygen_bond_angstrom": 2.664, "share_of_its_oxygens_on_Si": 0.57, "share_of_its_oxygens_on_Hf": 0.71}}, "Si_O_Si_bridges": 43, "oxygens_on_one_Si": 10, "O_O_bonds": 0}, "structure_from_the_learned_potentials": {"cell_angstrom": [10.5, 10.5, 28.0], "elements": "O O O O O O Si O Si Si Si O O O O O Si Si Si O O O O O O Si Si Si O O O Si O O O O Si O O O O Si O O O O Si Si O O Si Si O O Si O O O O O Si Si Si Si O O O Si O O O Si O O Hf O O Hf O Hf O O O Hf O Hf O O O O Hf O Hf Hf Hf Hf O O O O O O Hf O O O Hf O Hf O O O O Hf O O Hf Hf O O O Hf O O Hf O Hf O O O Hf Hf O O O Hf Hf O O O O Hf O O O Tl Tl O Tl Tl", "tags": "101110011011010001010010011000100001011110010000100011110011111001010101211122122221221112212111211211222111121122221212211221122111221221112221111111", "positions_angstrom": [[5.809, 2.671, 11.517], [5.072, 6.774, 6.566], [5.942, 4.144, 9.306], [9.563, 5.866, 12.328], [0.708, 8.277, 12.032], [7.881, 7.636, 6.229], [1.552, 8.604, 6.572], [7.293, 5.547, 13.876], [4.576, 5.003, 9.629], [4.148, 9.952, 6.404], [8.274, 8.984, 12.478], [5.04, 6.314, 10.398], [2.979, 3.093, 6.473], [3.467, 2.176, 12.582], [3.766, 5.393, 8.296], [9.77, 1.144, 8.661], [4.413, 2.364, 6.705], [6.974, 8.85, 9.763], [8.202, 1.289, 9.065], [3.724, 4.051, 10.68], [1.189, 4.68, 8.055], [5.832, 3.13, 6.397], [1.58, 0.365, 12.212], [2.469, 7.542, 7.436], [9.342, 5.638, 5.508], [1.771, 7.418, 11.122], [3.169, 0.657, 11.98], [9.357, 4.074, 5.955], [6.7, 7.83, 8.421], [0.802, 9.751, 7.435], [2.836, 8.494, 10.558], [0.252, 5.694, 8.916], [4.373, 0.968, 5.857], [9.897, 6.681, 7.916], [2.63, 5.498, 5.973], [1.1, 6.603, 9.926], [3.447, 0.871, 8.858], [9.849, 3.282, 12.15], [0.469, 9.913, 10.04], [7.638, 4.578, 11.311], [9.82, 4.792, 9.877], [7.42, 2.819, 6.677], [1.883, 1.278, 8.675], [4.88, 4.484, 13.066], [0.444, 3.66, 5.867], [4.423, 2.023, 8.293], [1.805, 4.212, 6.598], [0.62, 0.262, 8.674], [7.939, 8.291, 11.018], [3.784, 10.035, 7.997], [9.432, 7.019, 6.376], [6.34, 7.835, 6.843], [4.003, 10.03, 12.838], [7.912, 2.413, 10.109], [8.784, 6.228, 13.72], [2.684, 6.57, 12.154], [8.34, 2.939, 5.269], [7.462, 1.465, 7.61], [5.266, 7.137, 13.248], [3.657, 0.72, 10.451], [4.416, 3.374, 11.997], [9.279, 4.572, 11.381], [5.647, 5.7, 13.884], [3.541, 6.37, 7.021], [8.438, 3.956, 7.353], [7.658, 10.297, 9.451], [2.795, 9.296, 5.699], [6.792, 3.486, 10.506], [5.598, 9.187, 6.279], [7.091, 9.885, 13.136], [0.24, 7.899, 5.832], [0.448, 9.833, 11.641], [7.679, 3.255, 20.713], [3.881, 10.256, 17.202], [2.069, 6.927, 18.529], [8.706, 3.451, 16.764], [7.678, 10.256, 20.714], [3.84, 1.501, 21.21], [8.435, 6.752, 16.904], [1.175, 6.75, 22.306], [7.722, 1.503, 22.67], [10.207, 6.752, 20.912], [10.206, 3.252, 20.914], [7.768, 3.092, 18.398], [2.469, 5.001, 22.682], [1.175, 3.25, 22.306], [1.294, 1.367, 18.224], [5.357, 1.211, 15.3], [6.681, 1.155, 17.917], [7.722, 5.002, 22.669], [6.429, 3.25, 22.3], [3.651, 8.429, 19.114], [9.092, 5.001, 21.198], [4.845, 1.66, 17.197], [4.55, 5.002, 17.222], [5.473, 10.082, 14.225], [0.029, 1.501, 22.726], [0.657, 6.686, 17.141], [3.381, 6.846, 17.007], [5.282, 1.5, 22.731], [3.43, 3.202, 16.952], [8.646, 7.856, 13.615], [1.175, 10.25, 22.306], [0.028, 5.002, 22.728], [2.428, 6.754, 20.724], [8.554, 5.033, 18.938], [9.743, 5.212, 16.906], [0.718, 4.315, 18.045], [4.465, 7.798, 11.496], [10.205, 10.25, 20.915], [9.757, 5.606, 14.868], [3.78, 1.552, 19.096], [4.953, 10.25, 20.918], [6.429, 6.749, 22.299], [2.47, 1.504, 22.683], [5.282, 8.499, 22.731], [4.811, 8.319, 17.37], [9.092, 1.501, 21.198], [8.915, 1.49, 19.099], [2.427, 3.255, 20.723], [7.68, 6.754, 20.713], [7.566, 6.94, 18.602], [5.113, 5.439, 15.382], [2.47, 8.503, 22.68], [3.841, 8.5, 21.209], [8.903, 8.518, 19.106], [7.897, 10.271, 18.71], [5.282, 5.0, 22.731], [7.721, 8.502, 22.668], [5.389, 8.687, 15.529], [2.427, 10.335, 18.641], [2.144, 3.138, 18.574], [0.028, 8.499, 22.728], [4.953, 3.25, 20.918], [5.882, 3.548, 17.772], [6.429, 10.249, 22.3], [9.093, 8.5, 21.198], [3.349, 5.025, 18.989], [5.572, 9.072, 10.487], [5.734, 6.451, 18.029], [4.954, 6.75, 20.917], [3.84, 5.0, 21.21], [2.427, 10.257, 20.724], [1.23, 8.777, 18.472], [9.49, 10.093, 12.303], [1.166, 3.877, 13.53], [2.061, 7.142, 14.498], [6.527, 8.85, 18.286], [8.066, 2.462, 13.75], [10.038, 8.744, 16.635]]}, "structure_after_r2SCAN": {"cell_angstrom": [10.5, 10.5, 28.0], "elements": "O O O O O O Si O Si Si Si O O O O O Si Si Si O O O O O O Si Si Si O O O Si O O O O Si O O O O Si O O O O Si Si O O Si Si O O Si O O O O O Si Si Si Si O O O Si O O O Si O O Hf O O Hf O Hf O O O Hf O Hf O O O O Hf O Hf Hf Hf Hf O O O O O O Hf O O O Hf O Hf O O O O Hf O O Hf Hf O O O Hf O O Hf O Hf O O O Hf Hf O O O Hf Hf O O O O Hf O O O Tl Tl O Tl Tl", "tags": "101110011011010001010010011000100001011110010000100011110011111001010101211122122221221112212111211211222111121122221212211221122111221221112221111111", "positions_angstrom": [[5.771, 2.706, 11.563], [5.072, 6.774, 6.566], [5.964, 4.163, 9.351], [9.452, 6.071, 12.244], [0.677, 8.353, 12.042], [7.881, 7.636, 6.229], [1.552, 8.604, 6.572], [7.25, 5.704, 13.831], [4.598, 5.038, 9.624], [4.148, 9.952, 6.404], [8.183, 9.144, 12.447], [5.042, 6.382, 10.353], [2.979, 3.093, 6.473], [3.395, 2.305, 12.58], [3.766, 5.393, 8.296], [9.77, 1.144, 8.661], [4.413, 2.364, 6.705], [6.942, 8.883, 9.732], [8.202, 1.289, 9.065], [3.722, 4.126, 10.679], [1.189, 4.68, 8.055], [5.832, 3.13, 6.397], [1.508, 0.457, 12.178], [2.469, 7.542, 7.436], [9.342, 5.638, 5.508], [1.724, 7.464, 11.132], [3.086, 0.797, 11.964], [9.357, 4.074, 5.955], [6.7, 7.83, 8.421], [0.802, 9.751, 7.435], [2.78, 8.528, 10.532], [0.252, 5.694, 8.916], [4.373, 0.968, 5.857], [9.897, 6.681, 7.916], [2.63, 5.498, 5.973], [1.079, 6.609, 9.946], [3.447, 0.871, 8.858], [9.99, 3.531, 12.262], [0.454, 9.898, 10.019], [7.654, 4.539, 11.374], [9.789, 4.819, 9.875], [7.42, 2.819, 6.677], [1.883, 1.278, 8.675], [4.864, 4.602, 13.049], [0.444, 3.66, 5.867], [4.423, 2.023, 8.293], [1.805, 4.212, 6.598], [0.62, 0.262, 8.674], [7.833, 8.355, 11.047], [3.784, 10.035, 7.997], [9.432, 7.019, 6.376], [6.34, 7.835, 6.843], [3.937, 10.203, 12.837], [7.888, 2.382, 10.137], [8.714, 6.428, 13.651], [2.633, 6.641, 12.187], [8.34, 2.939, 5.269], [7.462, 1.465, 7.61], [5.249, 7.294, 13.148], [3.631, 0.783, 10.458], [4.399, 3.466, 12.007], [9.287, 4.684, 11.403], [5.612, 5.87, 13.802], [3.541, 6.37, 7.021], [8.438, 3.956, 7.353], [7.68, 10.29, 9.421], [2.795, 9.296, 5.699], [6.795, 3.473, 10.555], [5.598, 9.187, 6.279], [7.027, 10.095, 13.079], [0.24, 7.899, 5.832], [0.4, 9.895, 11.616], [7.58, 3.785, 20.607], [3.777, 10.783, 17.131], [1.906, 7.298, 18.349], [8.821, 3.924, 16.781], [7.58, 10.786, 20.608], [3.741, 2.031, 21.104], [8.41, 7.253, 16.808], [1.076, 7.28, 22.199], [7.624, 2.033, 22.564], [10.108, 7.282, 20.806], [10.107, 3.782, 20.808], [7.722, 3.609, 18.322], [2.371, 5.531, 22.576], [1.076, 3.78, 22.2], [1.207, 1.957, 18.153], [5.32, 1.625, 15.23], [6.589, 1.683, 17.868], [7.623, 5.533, 22.562], [6.331, 3.78, 22.194], [3.568, 8.972, 19.022], [8.994, 5.532, 21.092], [4.778, 2.155, 17.086], [4.528, 5.488, 17.156], [5.427, 10.488, 14.141], [-0.07, 2.031, 22.62], [0.619, 7.287, 16.771], [3.313, 7.292, 16.933], [5.184, 2.03, 22.625], [3.359, 3.714, 16.876], [8.558, 8.052, 13.608], [1.077, 10.78, 22.2], [-0.071, 5.532, 22.622], [2.33, 7.284, 20.618], [8.496, 5.569, 18.851], [9.734, 5.764, 16.846], [0.865, 5.257, 18.181], [4.448, 7.884, 11.401], [10.106, 10.78, 20.809], [9.688, 5.846, 14.81], [3.677, 2.1, 18.996], [4.854, 10.781, 20.812], [6.33, 7.28, 22.193], [2.371, 2.034, 22.577], [5.183, 9.03, 22.625], [4.704, 8.824, 17.323], [8.994, 2.031, 21.092], [8.845, 2.002, 19.007], [2.329, 3.785, 20.617], [7.581, 7.285, 20.607], [7.505, 7.476, 18.493], [5.037, 5.757, 15.295], [2.371, 9.033, 22.574], [3.743, 9.03, 21.103], [8.828, 9.046, 19.0], [7.827, 10.796, 18.6], [5.183, 5.531, 22.625], [7.623, 9.032, 22.562], [5.158, 9.107, 15.415], [2.292, 10.84, 18.534], [2.111, 3.69, 18.505], [-0.071, 9.03, 22.622], [4.854, 3.781, 20.812], [5.866, 4.048, 17.636], [6.331, 10.78, 22.194], [8.994, 9.031, 21.092], [3.389, 5.505, 18.945], [5.514, 9.173, 10.383], [5.685, 6.98, 17.916], [4.855, 7.28, 20.811], [3.741, 5.53, 21.104], [2.329, 10.787, 20.618], [1.164, 9.236, 18.312], [9.434, 10.199, 12.232], [1.386, 4.506, 13.489], [2.336, 7.925, 14.446], [6.479, 9.373, 18.106], [8.408, 2.701, 13.942], [9.943, 9.288, 16.469]]}, "run_times": ["melt and quench of 2 cells with the learned potential PET-MAD, 64 runs (150 atoms): 1,851 to 4,333 s each on 4 vCPUs (AMD EPYC, Intel Xeon).", "r²SCAN relaxation, 127 runs (150 atoms): 107 to 1,980 s each on 16 vCPUs (AMD EPYC, Intel Xeon).", "HSE06 single point, 4 runs (150 atoms): 478 to 861 s each on 16 vCPUs (AMD EPYC, Intel Xeon)."]}